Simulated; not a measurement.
{"formula": "SrEuAu2Sb2", "space_group": "P-3m1", "property": "orbital make-up of the electronic states", "method": {"name": "r²SCAN+rVV10, with Löwdin's projections of the states", "program": "our DFT code", "known_error": "In our tests on 61 crystals, our DFT code and VASP agreed within 0.05 eV on a centre and 1 point on a share nine times in ten, but another choice of orbitals often changes a share by 10 to 60% of itself, and typically moves a centre by 0.1 eV, or by 0.3 for an early metal's d and 0.7 for a metal's p."}, "notes": ["Our DFT code projects the states on free atoms' orbitals, made orthogonal by Löwdin's method, and our own script averages over energy, so counts and shares are approximate.", "A shell's centre is the mean energy of the middle 80% of its filled states, over all its element's atoms, and its marks are the means around their 10% and 90% points. Its count includes its share of the bonds, so a formally empty shell has one too.", "Energies are from the Fermi level, and states are counted down to −12 eV, or −17 for Eu 5d, Sb 5s and Sb 5p. A shell may have gaps between its marks, so its centre is a mean and needn't be a level. Weight in a distant band can pull a mark far out, and the centre too.", "Densities of states are of both spins, and are converged to about 5%, except beside narrow peaks and in dips. Those at the Fermi level are averaged over about 0.1 eV, so beside a steep edge they take in its tail.", "The rest of the states lies in shells that aren't named, such as most elements' outer s, or in no orbital, as between the atoms. Most metals' empty p shells aren't projected on, so their neighbours' counts and shares take in part of that weight.", "The empty d shell of Sr is projected on for the shares, and not for the counts.", "The d shells of Sr and Eu are wide enough to take in part of the neighbours' states, so their weight in the filled states and at the Fermi level can be too high.", "These states are calculated without spin–orbit coupling, which would split Au 5d, Eu 4f and Sb 5p.", "The remaining notes are on the crystal's structure and ground state.", "r²SCAN can make the volume of a compound of divalent Eu 5% too small."], "caution": "The crystal's structure or ground state is in some doubt; see the notes after the results.", "values": {"filled_shells": {"Eu 5d": {"electrons_per_atom": 1.6, "centre_eV": null, "lower_mark_eV": null, "upper_mark_eV": -1.2}, "Eu 4f": {"electrons_per_atom": 6.9, "centre_eV": -0.4, "lower_mark_eV": -0.5, "upper_mark_eV": -0.3}, "Au 5d": {"electrons_per_atom": 9.7, "centre_eV": -5.34, "lower_mark_eV": -6.3, "upper_mark_eV": -4.1}, "Sb 5s": {"electrons_per_atom": 1.6, "centre_eV": -10.14, "lower_mark_eV": -11.0, "upper_mark_eV": -5.0}, "Sb 5p": {"electrons_per_atom": 4.1, "centre_eV": -3.22, "lower_mark_eV": -6.4, "upper_mark_eV": -1.4}}, "states_at_the_fermi_level_per_eV_per_atom": 0.11, "mean_states_per_eV_per_atom_in_ranges_from_the_fermi_level": {"−1.5 to 0 eV": 0.95, "−0.3 to 0 eV": 0.19, "0 to 0.3 eV": 0.17, "0 to 1.5 eV": 0.44}, "shares_at_the_fermi_level_percent": {"Eu 5d": 37, "Sb 5p": 17, "Eu 4f": 17, "Sr 4d": 7, "Au 5d": 6, "Sb 5s": 2, "the rest": 14}, "states_at_the_fermi_level_per_eV_per_atom_of_its_element": {"Sr 4d": 0.048, "Eu 5d": 0.25, "Eu 4f": 0.11, "Au 5d": 0.021, "Sb 5s": 0.006, "Sb 5p": 0.058}}, "structure": {"cell": {"a": 4.687, "c": 8.514}, "sites": [["Sr", "1a", 0, 0, 0], ["Eu", "1b", 0, 0, 0.5], ["Au", "2d", "1/3", "2/3", 0.2634], ["Sb", "2d", "1/3", "2/3", 0.7461]], "relaxed_in": "r²SCAN+rVV10", "starting_structure": "a calculated one from the Open Quantum Materials Database"}, "ground_state": {"method": "r²SCAN+rVV10", "program": "our DFT code", "energy_above_hull_meV_per_atom": 1, "magnetic_order": "ferromagnetic", "kind_of_order_is_decided_in_this_method": false}, "notes_on_the_results": {"notes": ["Part of Eu 5d lies far down, among the s bands, which pull its lower mark down to −9.9 eV, and can pull its centre too, which comes out at −4.03 eV, so neither is given as a value.", "Within 1.5 eV of the Fermi level the density of states, per eV and atom and averaged over about 0.1 eV, is highest (5.41) at −0.40 eV. It stays above half of that from −0.47 to −0.28 eV. Within 1.5 eV of the Fermi level it is lowest (0.090) at −0.70 eV.", "The remaining notes are on the crystal's structure and ground state.", "The magnetic order is undecided, since the lowest states are too close to rank with confidence.", "r²SCAN puts europium's filled 4f states too high, which often closes a gap, and then makes its magnetic order unreliable. In that functional the crystal's electrons nearly fill whole bands, so the real one may well be a semiconductor.", "Spin–orbit coupling takes the ground state's density of states at the Fermi level from 0.11 to 0.14 per eV per atom.", "r²SCAN+rVV10 can choose the wrong magnetic order in a metal."]}, "run_times": {"this_property": ["Our DFT code, r²SCAN+rVV10 single point with density of states, 2 runs (6 atoms, 324 k-points, 2,048-point k-mesh for the density of states, spin-polarised): 44 to 78 s each on 16 vCPUs (Intel Xeon).", "Of these, the runs added for the analysis of the shells (methods run: r²SCAN+rVV10) used 21 vCPU-minutes.", "Of these, the runs added for the analysis of the Fermi level (methods run: r²SCAN+rVV10) used 12 vCPU-minutes.", "A calculation may also rest on runs that weren't added for it."]}}